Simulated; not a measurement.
{"formula": "Sr7CaMnTi7O24", "space_group": "R3m", "property": "Bader charges", "method": {"name": "r²SCAN+U (U = 1.7 eV on Mn and 1.4 eV on Ti), with Bader's analysis of the density", "program": "our DFT code", "known_error": "In our tests on over 100 crystals, our DFT code's and VASP's mean charges of an element differed by 0.01 e in the median, and by about 0.3 e at most, in perchlorates, where our DFT code's match a calculation with all the electrons."}, "notes": ["Sites are numbered by element in the order of the structure's list, and are given only where an element's atoms differ by 0.05 e or more.", "A Bader charge is not an oxidation state: in a salt it's usually smaller, and in an alloy it also counts how the atoms share the space.", "Our own script averages the atoms' charges, and gives any maximum of the density on a bond between two like atoms of a non-metal or metalloid to those atoms.", "The remaining notes are on the crystal's structure and ground state.", "In our tests on oxides, the gap in r²SCAN with a U missed measured ones by 0.5 eV on average, and was about as often too wide as too narrow.", "r²SCAN+U can choose the wrong magnetic order, or give one to a crystal that really has none."], "caution": "The crystal's structure or ground state is in some doubt; see the notes after the results.", "structure": {"cell": {"a": 11.001, "c": 13.478}, "sites": [["Sr", "3a", 0, 0, 0], ["Sr", "9b", 0.1661, 0.8339, 0.3315], ["Sr", "9b", 0.1675, 0.8325, 0.8326], ["Ca", "3a", 0, 0, 0.49], ["Mn", "3a", 0, 0, 0.2496], ["Ti", "3a", 0, 0, 0.7471], ["Ti", "9b", 0.1661, 0.8339, 0.5813], ["Ti", "9b", 0.1669, 0.8331, 0.0821], ["O", "9b", 0.0821, 0.9179, 0.1683], ["O", "9b", 0.0834, 0.9166, 0.6668], ["O", "9b", 0.2496, 0.7504, 0.5004], ["O", "9b", 0.2525, 0.7475, 1.0003], ["O", "18c", 0.0007, 0.2514, 1.0002], ["O", "18c", 0.0858, 0.4187, 0.1665]], "relaxed_in": "r²SCAN+U (U = 1.7 eV on Mn and 1.4 eV on Ti)", "starting_structure": "a calculated one from the Materials Project"}, "values": {"mean_charges_e": {"Sr": 1.63, "Ca": 1.65, "Mn": 2.03, "Ti": 2.38, "O": -1.32}, "charges_of_unlike_sites_e": {"O1": -1.29, "O2": -1.33, "O3": -1.34, "O4": -1.28, "O5": -1.34, "O6": -1.33}, "mean_basin_volumes_Å3": {"Sr": 15.4, "Ca": 12.3, "Mn": 6.6, "Ti": 6.6, "O": 12.4}}, "ground_state": {"method": "r²SCAN+U", "program": "our DFT code", "energy_above_hull_meV_per_atom": 10, "magnetic_order": "antiferromagnetic"}, "notes_on_the_results": {"notes": ["The remaining notes are on the crystal's structure and ground state.", "In rougher runs, whose k-points may differ, another magnetic order lies only 2.0 meV per Mn above the one that is given, and has a gap in r²SCAN+U that is about 0.4 eV narrower."]}, "run_times": {"this_property": ["Our DFT code, r²SCAN+U single point with Bader charges (80 atoms, 50 k-points, spin-polarised): 4.2 min on 16 vCPUs (AMD EPYC)."]}}